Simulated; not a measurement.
{"formula": "MnSe", "space_group": "P6_3mc", "property": "lattice thermal conductivity", "of": {"temperature_K": 300}, "method": {"name": "the phonons' Boltzmann equation with three-phonon, four-phonon and isotope scattering but none by spins, and wave-like tunnelling between branches, on forces from r²SCAN", "program": "The DFT code, phono3py 4.13 and FourPhonon 1.3, with our own scripts for the force constants", "known_error": "In our test of r²SCAN near 300 K on 44 crystals that are bonded in three dimensions, it lay typically 13% above single crystals' measured values and 50% above polycrystals', and one in ten was off by a factor of 2. None of those was a metal or a magnet, or held hydrogen."}, "notes": ["The conductivity is a mean over directions, for the perfect lattice as it is at 0 K, whether or not that survives to this temperature.", "The force constants were fitted to the forces in 78 randomly displaced supercells, with Born charges found by perturbation theory with PBEsol+U, on the crystal as relaxed in that, with a U of 3.9 eV on Mn.", "The strongest bonds set the cubic forces' share, which says little of a loosely held atom.", "The carriers' medians are weighted by the heat that each mode carries, and that of the free path needn't be the product of the other two. These medians follow whichever modes still carry the heat, so more scattering can raise them.", "Branches are counted from the lowest at each wavevector.", "The phonons' mesh has 3,971 wavevectors, and a listed mode's share of the heat is that of all its equivalent wavevectors together. The modes nearest Γ also stand for the longer waves that the mesh misses, so their shares, and those of the lowest frequencies, depend on the mesh. The four-phonon rates are sampled at random, so the lifetime and share of a mode that is scattered mostly that way can be far off.", "Tunnelling between branches is in the conductivity, and is left out of the shares of the heat and of the medians.", "The grains' walls are taken to scatter every phonon. The values by axis within one grain have the bulk crystal's tunnelling.", "The heat capacity and the diffusivity too are the vibrations' alone.", "Wavevectors q are in the reciprocal axes of the conventional cell.", "The remaining notes are on the crystal's structure and ground state.", "r²SCAN can choose the wrong magnetic order, or give one to a crystal that really has none."], "caution": "Some of these results are doubtful; see the notes after them.", "values": {"conductivity_W_per_m_K": 9.3, "conductivity_by_axis_W_per_m_K": {"a": 8.8, "b": 8.8, "c": 10}, "isotopically_pure_conductivity_W_per_m_K": 9.5, "conductivity_in_100_nm_grains_W_per_m_K": 4.7, "conductivity_by_axis_within_one_100_nm_grain_W_per_m_K": {"a": 4.6, "b": 4.6, "c": 5.0}, "frequency_below_which_heat_is_carried_in_100_nm_grains_cm-1": {"50%": 52, "90%": 114}, "percent_of_heat_by_the_lowest_three_branches_in_100_nm_grains": 64, "lattice_thermal_diffusivity_mm2_per_s": 5.9, "isochoric_heat_capacity_MJ_per_m3_K": 1.57, "heat_carriers": {"median_free_path_nm": 93, "median_speed_km_per_s": 1.8, "median_lifetime_ps": 51, "percent_of_heat_capacity_that_carries_half_the_heat": 1.7}, "frequency_below_which_heat_is_carried_cm-1": {"50%": 38, "90%": 79}, "percent_of_heat_by_frequency_cm-1": {"0 to 20": 20, "20 to 40": 35, "40 to 60": 23, "60 to 80": 12, "80 to 100": 3, "100 to 120": 2, "over 120": 5}, "percent_of_heat_by_branch": {"1": 22, "2": 28, "3": 28, "4": 7, "5": 11, "6": 1, "7 to 12": 2}, "modes_that_carry_the_most_heat": [{"branch": 3, "at": "q = (1/19, 0, 1/11)", "equivalent_wavevectors": 12, "frequency_cm-1": 27, "speed_km_per_s": 4.0, "lifetime_ps": 200, "percent_of_heat": 6.8}, {"branch": 3, "at": "q = (1/19, 0, 0)", "equivalent_wavevectors": 6, "frequency_cm-1": 20, "speed_km_per_s": 4.0, "lifetime_ps": 310, "percent_of_heat": 6.2}, {"branch": 3, "at": "q = (0, 0, 1/11)", "equivalent_wavevectors": 2, "frequency_cm-1": 20, "speed_km_per_s": 4.3, "lifetime_ps": 490, "percent_of_heat": 3.8}, {"branch": 2, "at": "q = (1/19, 0, 1/11)", "equivalent_wavevectors": 12, "frequency_cm-1": 12, "speed_km_per_s": 2.2, "lifetime_ps": 220, "percent_of_heat": 2.3}, {"branch": 3, "at": "q = (1/19, 0, 2/11)", "equivalent_wavevectors": 12, "frequency_cm-1": 41, "speed_km_per_s": 4.0, "lifetime_ps": 73, "percent_of_heat": 1.9}, {"branch": 3, "at": "q = (1/19, 1/19, 1/11)", "equivalent_wavevectors": 12, "frequency_cm-1": 38, "speed_km_per_s": 3.8, "lifetime_ps": 68, "percent_of_heat": 1.7}, {"branch": 3, "at": "q = (1/19, 1/19, 0)", "equivalent_wavevectors": 6, "frequency_cm-1": 34, "speed_km_per_s": 3.8, "lifetime_ps": 98, "percent_of_heat": 1.3}, {"branch": 3, "at": "q = (2/19, 0, 1/11)", "equivalent_wavevectors": 12, "frequency_cm-1": 43, "speed_km_per_s": 3.9, "lifetime_ps": 47, "percent_of_heat": 1.2}], "heat_capacity_weighted_anharmonic_linewidth_percent_of_frequency": 1.6, "cubic_forces_at_classical_thermal_displacements_percent_of_harmonic": 25, "four_phonon_percent_of_heat_carrying_phonons_scattering": 29, "tunnelling_percent_of_conductivity": 1}, "structure": {"cell": {"a": 4.133, "c": 6.767}, "sites": [["Mn", "2b", "1/3", "2/3", 0], ["Se", "2b", "1/3", "2/3", 0.3746]], "relaxed_in": "r²SCAN", "starting_structure": "a measured one from the Crystallography Open Database"}, "ground_state": {"method": "r²SCAN", "program": "dft", "energy_above_hull_meV_per_atom": 0, "magnetic_order": "antiferromagnetic"}, "notes_on_the_results": {"notes": ["The forces are those of the antiferromagnetic state that was calculated, at 0 K. Its spins then have less symmetry than the crystal, so the fit averages the force constants over their domains, and misses the harmonic forces by 3.4%. Heat that the spins carry is left out, and so is their scattering of phonons. That scattering would lower the lattice's part, above all where the spins are disordered. In our test at 300 K, MnF₂, MnO and MnTe, and NiO and Fe₂O₃ with a U, came out at 0.7 to 1.4 times their measured conductivities, but Cr₂O₃ at 3.4 times.", "The conductivity would be 50% higher without four-phonon scattering, and 2% lower in the relaxation-time approximation.", "Our own correction for the longest sound waves, which phono3py's mesh samples poorly, gives 9% of the conductivity.", "By the fitted force constants, the lowest optical mode at Γ is 46 cm⁻¹, moving the atoms mostly perpendicular to c, with 57% of its kinetic energy on Se and 43% on Mn; and the lowest mode of the waves that double the cell, at A, is 35 cm⁻¹, moving the atoms mostly perpendicular to c, with 58% of its kinetic energy on Se and 42% on Mn. Under 40 cm⁻¹ the fit can be off by tens of cm⁻¹, and can hide a weak instability.", "A separate calculation of its harmonic spectrum, by frozen waves, found no imaginary mode at its own wavevectors.", "The remaining notes are on the crystal's structure and ground state.", "In its magnetic order, a distortion strains the crystal by up to 0.5%, which is averaged out in the structure that is given.", "Without a U, the gap in r²SCAN of a compound with moments on an open d shell can be several times too narrow."]}, "run_times": {"this_property": ["Drawing of randomly displaced supercells: 1 s on 4 vCPUs (Intel Xeon).", "r²SCAN single point, 76 runs (spin-polarised): from 12 s (32 atoms, 2×2×2 k-mesh) to 2.9 min (24 atoms, 36 k-points) on 16 vCPUs, summing to 40 min.", "r²SCAN single point, 6 runs (24 atoms, 2×2×2 k-mesh, spin-polarised): 27 to 41 s each on 4 vCPUs (AMD EPYC), summing to 3.3 min.", "PBEsol+U single point, 2 runs (8 atoms, spin-polarised): 8 s (54 k-points) and 19 s (180 k-points) on 4 vCPUs (AMD EPYC).", "PBEsol+U relaxation (8 atoms, 54 k-points, spin-polarised, 5 steps): 15 s on 4 vCPUs (AMD EPYC).", "PBEsol+U single point with band energies, 2 runs (8 atoms, 180 k-points, spin-polarised): 23 s (bands at 15 k-points) and 39 s (bands at 79 k-points) on 4 vCPUs (AMD EPYC).", "PBEsol+U DFPT permittivity and Born charges with their ground state (8 atoms, 72 k-points, 768-point k-mesh for the field's response in a reduced basis, spin-polarised): 2.2 min on 16 vCPUs (AMD EPYC).", "phono3py and FourPhonon, phonon Boltzmann transport with three-phonon scattering and randomly sampled four-phonon processes, after a fit of force constants to given forces (4 atoms, 3,971 three-phonon q-points): 4.0 min on 16 vCPUs (AMD EPYC).", "Together these used 13 vCPU-hours."]}}